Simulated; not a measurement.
{"formula": "CH5ClNO3PZn", "space_group": "P2_1/c", "property": "large polarons", "method": {"name": "r²SCAN+rVV10, by Fröhlich's model and Feynman's solution of it, from the band masses, the Born charges and the vibrations at Γ, with the response to a field in r²SCAN", "program": "dft", "known_error": "In our tests on six simple semiconductors and halides, the electrons' coupling lay within 20% of the value that follows from measurements in five (listed by Devreese, arXiv:cond-mat/0004497) and was half of it in CuCl (whose measured phonon we took from memory), and holes, edges of d or f bands and compounds of Pb, Bi or Po weren't tested."}, "notes": ["Masses are in electron masses, at the polar phonons' energy from each band edge, and α is the Fröhlich coupling. The model leaves out short-range forces, which can trap a carrier whatever its α.", "Here k is in the reciprocal vectors of the cell that is given.", "The remaining notes are on the crystal's structure and ground state.", "The gap in r²SCAN+rVV10 is typically 20 to 30% too narrow, by our tests."], "values": {"electron_frohlich_coupling": 3.13, "electron_polaron_binding_meV": 143, "electron_polaron_mass_m_e": 1.4, "hole_frohlich_coupling": null, "hole_polaron_binding_meV": null, "hole_polaron_mass_m_e": null, "mean_longitudinal_polar_phonon_meV": 44}, "structure": {"cell": {"a": 4.686, "b": 15.547, "c": 8.074, "beta": 107.23}, "sites": [["N", "4e", 0.2089, 0.1039, 0.1727], ["H", "4e", 0.0816, 0.527, 0.2366], ["H", "4e", 0.0421, 0.1326, 0.0767], ["H", "4e", 0.2762, 0.0408, 0.4115], ["H", "4e", 0.2856, 0.0518, 0.1195], ["H", "4e", 0.3854, 0.1471, 0.2116], ["Zn", "4e", 0.4166, 0.6807, 0.8296], ["C", "4e", 0.0955, 0.0738, 0.3163], ["P", "4e", 0.0487, 0.6629, 0.0864], ["O", "4e", 0.2078, 0.6202, 0.9689], ["O", "4e", 0.2097, 0.2212, 0.5068], ["O", "4e", 0.2688, 0.7077, 0.241], ["Cl", "4e", 0.4469, 0.5869, 0.625]], "relaxed_in": "r²SCAN+rVV10", "starting_structure": "a measured one from the Crystallography Open Database"}, "ground_state": {"method": "r²SCAN+rVV10", "program": "dft", "energy_above_hull_meV_per_atom": 61, "magnetic_order": "none"}, "notes_on_the_results": {"notes": ["ε∞ is 2.67 and ε₀ is 5.65, and 1/ε∞ − 1/ε₀, as a mean over directions, is 0.197. The longitudinal polar modes that screen most lie between 16 and 141 meV. One mean stands for them only roughly.", "Electrons, at Γ: the conductivity mass is 0.67, and α uses ⟨√m⟩² = 0.69. Summed over the polar modes, α is 3.13, and with a mean phonon of 44 meV the length √(ħ/2mω) is 11.2 Å. The polaron is bound by 143 meV, and its mass is 1.4.", "Holes, at a point near k = (0.47, 0, −0.33): their bands are flat in some direction, so they have no mass, and the model doesn't apply."]}, "run_times": {"this_property": ["r²SCAN+rVV10 finite-difference Γ-point phonons with their ground state (52 atoms, 20 k-points): 14 min on 16 vCPUs (Intel Xeon).", "r²SCAN DFPT permittivity and Born charges with their ground state (52 atoms, 20 k-points, further k-points of its own for the field's response): 40 s on 16 vCPUs (Intel Xeon).", "r²SCAN+rVV10 single point with band energies, 3 runs (52 atoms, 20 k-points): from 11 s (bands at 1 k-point) to 90 s (bands at 197 k-points) on 16 vCPUs (Intel Xeon), summing to 3.0 min.", "Together these used 4.7 vCPU-hours."]}}